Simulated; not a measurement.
{"formula": "HfNb2Be9", "space_group": "R-3m", "property": "relaxed structure and formation energy", "method": {"name": "r²SCAN", "program": "dft", "known_error": "On alloys and other crystals with few anions or none in our tests, it missed measured formation enthalpies by 0.05 eV per atom and volumes by 1.5% on average. Its competing phases and elements may have used any of our builds. Put on one zero, their energies agreed within 0.13 meV per atom in nine of ten, but about one magnetic run in fifty ended in another state."}, "notes": ["A learned potential took the relaxation's first steps, and DFT finished it. No distortion of lower symmetry was looked for, except any that an order of spins or orbitals brings, so the crystal may be unstable against one.", "The values with spin–orbit coupling rest on a further run, with no atom moved. All the others leave it out.", "The hull is built from a list of measured and predicted phases of these elements, in the same method. Most of those were relaxed by a learned potential and then loosely by DFT, which in a few left the potential's cell as it was.", "In our tests the cohesive energies of 22 transition metals missed by 0.4 eV per atom on average, and a compound carries its elements' errors in proportion.", "The states at the Fermi level are averaged over about 0.1 eV.", "A label such as Be1 counts that element's sites, in the structure's order.", "The formation energy is relative to hcp Hf, bcc Nb and hcp Be.", "Our list of phases has no other structure of this formula, so none was compared."], "structure": {"cell": {"a": 4.595, "c": 21.372}, "sites": [["Hf", "3a", 0, 0, 0], ["Nb", "6c", 0, 0, 0.1424], ["Be", "3b", 0, 0, 0.5], ["Be", "6c", 0, 0, 0.335], ["Be", "18h", 0.1636, 0.8364, 0.2509]], "relaxed_in": "r²SCAN", "before_relaxation": {"source": "a calculated one from the Open Quantum Materials Database", "space_group": "R-3m", "cell": {"a": 4.596, "c": 21.375}, "sites": [["Hf", "3a", 0, 0, 0], ["Nb", "6c", 0, 0, 0.1425], ["Be", "3b", 0, 0, 0.5], ["Be", "6c", 0, 0, 0.335], ["Be", "18h", 0.1636, 0.8364, 0.2511]]}}, "values": {"formation_energy_eV_per_atom": -0.257, "energy_above_hull_meV_per_atom": 0, "cohesive_energy_eV_per_atom": 4.71, "band_gap_eV": 0.0, "states_at_fermi_level_per_eV_per_atom": 0.32, "unenhanced_sommerfeld_coefficient_mJ_per_K2_per_mol_of_atoms": 0.76, "density_g_per_cm3": 5.68, "volume_Å3_per_atom": 10.85, "magnetic_order": "none", "formation_energy_with_spin_orbit_eV_per_atom": -0.258, "band_gap_with_spin_orbit_eV": 0.0, "states_at_fermi_level_with_spin_orbit_per_eV_per_atom": 0.32, "dimensions_of_bonding": 3, "is_polar": false, "nearest_neighbours_Å": {"Be–Be": 2.19, "Nb–Be": 2.63, "Hf–Be": 2.65}, "neighbours": {"Hf": "18 Be (6 at 2.65 and 12 at 2.90 Å) and 2 Nb at 3.04 Å", "Nb": "12 Be (6 at 2.63, 3 at 2.66 and 3 at 2.70 Å), 3 Nb at 2.85 Å and 1 Hf at 3.04 Å", "Be1": "6 Be at 2.25 Å and 6 Nb at 2.70 Å [icosahedron]", "Be2": "9 Be (3 at 2.19, 3 at 2.22 and 3 at 2.65 Å) and 3 Hf at 2.65 Å", "Be3": "7 Be at 2.19 to 2.34 Å, 3 Nb (2 at 2.63 and 1 at 2.66 Å) and 2 Hf at 2.90 Å [icosahedron]"}, "lowest_mixture_of_other_formulas": [{"formula": "NbBe3", "space_group": "R-3m", "share_of_atoms": 0.667, "formation_energy_eV_per_atom": -0.26, "structure_is_from": "the Materials Project"}, {"formula": "HfBe5", "space_group": "P6/mmm", "share_of_atoms": 0.3, "formation_energy_eV_per_atom": -0.251, "structure_is_from": "the Materials Project"}, {"formula": "Hf", "share_of_atoms": 0.033}], "energy_above_that_mixture_meV_per_atom": -9}, "notes_on_the_results": {"notes": ["The relaxed crystal is itself among the listed phases, one from OQMD.", "No lower state came from starting with parallel or opposed spins."]}, "run_times": {"relaxation_and_ground_state": ["The learned potential PET-MAD, first guess at the structure, which DFT may not use (12 atoms): 16 s on 4 vCPUs (AMD EPYC).", "r²SCAN single point, 6 runs (12 atoms): from 5 s (256 k-points, light settings) to 17 s (256 k-points, spin-polarised, light settings) on 4 vCPUs (Intel Xeon), summing to 78 s.", "r²SCAN single point, 4 runs (24 atoms, 128 k-points, spin-polarised, light settings): 7 to 22 s each on 16 vCPUs, summing to 48 s.", "r²SCAN relaxation (12 atoms, 320 k-points, 6 steps): 6 s on 16 vCPUs (Intel Xeon).", "r²SCAN single point with band energies (12 atoms, 392 k-points, bands at 168 k-points): 8 s on 16 vCPUs (Intel Xeon).", "r²SCAN single point with density of states (12 atoms, 196 k-points, 1,568-point k-mesh for the density of states): 8 s on 16 vCPUs (Intel Xeon).", "r²SCAN+SOC single point with density of states (12 atoms, 196 k-points, 1,568-point k-mesh for the density of states): 17 s on 16 vCPUs (Intel Xeon).", "Together these used 29 vCPU-minutes."]}}